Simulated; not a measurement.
{"formula": "TlMoF6", "space_group": "C2/m", "property": "effective masses", "method": {"name": "r²SCAN+U without spin–orbit coupling or phonons, as the bare bands' conductivity masses, averaged over each edge's carriers at 300 K", "program": "The DFT code and BoltzTraP2 26.3.1"}, "notes": ["A carrier's mass is the harmonic mean over directions.", "The distance to the next band is the least at one k-point, among the states within 0.1 eV of the edge.", "A density-of-states mass is that of one band with both spins which would hold as many carriers.", "Spin–orbit coupling on its heavy atoms can change the masses markedly.", "The moments are held in their order, which a real crystal may have lost at 300 K. Another order, even of nearly the same energy, can halve or double a heavy mass.", "These masses can depend strongly on the U, and with the same U two codes differed by a quarter in one of our tests. Real carriers in such a crystal may hop as small polarons, which are left out.", "Coordinates of k are in the reciprocal axes of the conventional cell.", "The remaining notes are on the crystal's structure and ground state.", "The gap in r²SCAN+U may be too narrow, but a U on Mo or W can also open a gap in a crystal that is really a metal.", "r²SCAN+U can choose the wrong magnetic order, or give one to a crystal that really has none.", "A U can give moments to a compound with one d electron that really has none, as it does the metal SrVO₃, and VO₂, whose ions really pair.", "With a U, an order of the d orbitals can distort a crystal far more than it really does."], "caution": "Some of these results are doubtful; see the notes after them.", "structure": {"cell": {"a": 6.875, "b": 7.851, "c": 5.019, "beta": 101.13}, "sites": [["Tl", "2a", 0, 0, 0], ["Mo", "2d", 0, 0.5, 0.5], ["F", "4i", 0.2396, 0, 0.5816], ["F", "8j", 0.0847, 0.3279, 0.7568]], "relaxed_in": "r²SCAN+U (U = 2.7 eV on Mo)", "starting_structure": "a calculated one, made by putting other elements into a structure from the Materials Project or the Crystallography Open Database and relaxing it with the learned potential PET-OMat"}, "values": {"electron_mass_mₑ": 16, "electron_masses_by_direction_mₑ": {"along a": 12, "along b": 13, "normal to the ab plane": 29}, "electron_density_of_states_mass_mₑ": 14, "effective_density_of_conduction_states_at_300_K_per_cm3": 1.3e+21, "conduction_bottom_at": "zone-boundary point k = (0, 0, 0.5)", "distance_to_the_next_conduction_band_of_its_spin_eV": 0.01, "distance_to_the_conduction_bottom_of_the_other_spin_eV": 0.54, "hole_mass_mₑ": 4.0, "hole_masses_by_direction_mₑ": {"at 5° from the normal to the bc plane": 2.4, "at 5° from c": 3.2, "along b": 47}, "hole_density_of_states_mass_mₑ": 5.1, "effective_density_of_valence_states_at_300_K_per_cm3": 2.9e+20, "valence_top_at": "near k = (0.48, 0, −0.56)", "distance_to_the_next_valence_band_of_its_spin_eV": 1.73, "distance_to_the_valence_top_of_the_other_spin_eV": 1.51}, "ground_state": {"method": "r²SCAN+U", "program": "dft", "energy_above_hull_meV_per_atom": 6, "magnetic_order": "ferromagnetic", "kind_of_order_is_decided_in_this_method": false}, "notes_on_the_results": {"notes": ["The remaining notes are on the crystal's structure and ground state.", "The crystal's relaxation began in space group R-3m with 8 atoms in the primitive cell, and didn't keep that symmetry.", "The crystal lies 6 meV per atom above another structure of this formula, one built by analogy with a form of KCrF₆, in space group P-1.", "The magnetic order is undecided, since the lowest states are too close to rank with confidence.", "The gap depends on the order: in r²SCAN+U and on the same k-points, another state, with opposed spins and no net moment, has a gap that is 0.14 eV wider."], "on_the_method": {"known_error": "We have no test on magnets or on bands as narrow as its electrons' and holes', whose masses depend strongly on the functional and the U, and whose real carriers often hop as small polarons."}}, "run_times": {"this_property": ["r²SCAN+U single point with band energies, 4 runs (8 atoms, 288 k-points, spin-polarised): from 10 s (bands at 113 k-points) to 48 s (bands at 320 k-points) on 16 vCPUs, summing to 91 s.", "BoltzTraP2, band interpolation and Boltzmann transport (8 atoms, 3 bands, 369 irreducible k-points): 5 s on 4 vCPUs (AMD EPYC).", "Together these used 25 vCPU-minutes."]}}